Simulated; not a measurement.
{"material": "Ni₂Si on ZnTe(110)", "family": "semiconductors under one contact", "design": {"semiconductor": "ZnTe", "face": "(110)", "contact": "Ni2Si"}, "name": "Ni₂Si on ZnTe(110)", "semiconductor": "ZnTe", "semiconductor_face": "(110)", "contact": "Ni2Si", "contact_structure": "Co₂Si type", "contact_space_group": "Pnma", "spin": "none, so any magnetic order is left out", "terminating_element": null, "segregated_element": null, "method": "Periodic cells of alternating semiconductor and contact, each with two interfaces and its own orientation of the contact, which takes the strain. The learned potential PET-MAD chose each cell's endings and arrangement. Our DFT code then relaxed all but the semiconductor's middle in r²SCAN (PAW, 480 eV). A barrier joins r²SCAN's Fermi level to the bulk's HSE06 band edges through the electrostatic potential in that middle, with spin–orbit coupling in the valence edge. It and the interface energy are means of the cell's two interfaces. The interface energy is against the bulk semiconductor and the strained contact, whose strain energy is the learned potential's, at the chemical potentials given, which are in the middle of any range that is left free, and against the pure element for any added atoms. That with no reservoir has each cell at the potentials that favour it least, of those that the two crystals allow. A relaxation has settled once its forces are under 0.12 eV/Å and the next step promises under 0.03 eV, or once they are under 0.35 eV/Å and two steps have gained under 0.03 eV.", "check_against_measurements": {"summary": "The calculated electron barriers were compared with 84 published values, for cleanly laid metals and a few silicides on 16 semiconductors, and their difference between two semiconductors under one contact was 0.42 eV off (root mean square), or 0.38 eV without two partly finished cases. Diamond, SiC, GaN and ZnO were then set aside, as their barriers had been 0.6 to 1.2 eV off in separate checks of changing the contact, and on the other eleven it was 0.30 eV off, against 0.58 eV for predicting none, with barriers that were 0.16 eV too low on average, and nearly 0.4 eV on ZnS, ZnTe and CdTe. The difference between two contacts on one III–V crystal was worse than predicting none, and so was that between two nitrides or other such compounds on Si or Ge. On Ge, counting a later comparison, six of the seven contacts that were calculated under 0.35 eV measure 0.49 to 0.60. The ordered alloys, InAs, GaSb, AlSb, AlP, BP, BAs, BeTe, CdSe, the polar faces of CdS, compound contacts on any of these but Si and Ge, hole barriers, interface energies and the effect of changing the face are unchecked.", "properties": {"electron barrier": {"bar": "missed, with an error in a change of 0.42 eV, against a bar of 0.40 and 1.50 for predicting no change, once two partly finished cases are counted", "least_change_taken_as_resolved": "0.45 eV"}}, "failed": {"a barrier's change between two contacts on one III–V crystal": "an error in a change of 0.22 eV, against a bar of 0.40 and 0.17 for predicting no change", "a barrier's change between two nitrides or other such compounds on Si or Ge": "an error in a change of 0.36 eV, against a bar of 0.40 and 0.26 for predicting no change"}}, "notes": ["every interface is clean and at 0 K; the search lets the outer 3 to 4 Å of each crystal mix, which for a reactive metal can take up most or all of the contact, as that may be only 11 Å thick", "the search is short and can miss the lowest arrangement, and the barriers have no image lowering or band bending", "the k-mesh is shifted to leave out the zone's centre, so states at a band's very edge aren't sampled; a negative barrier means that the Fermi level lies in the band, and its size is rough", "VASP supplied the band edges' small steps from the k-mesh to the true extrema, and the spin–orbit shift"], "electron_barrier_eV": 1.05, "hole_barrier_eV": 0.91, "hse06_band_gap_eV": 1.96, "interface_energy_J_per_m2": 1.52, "interface_energy_with_no_reservoir_J_per_m2": 1.7, "values_are": "means over the cells", "cells_without_a_result": 0, "barrier_standard_error_eV": 0.1, "barrier_standard_error_is": "from the 0.14 eV by which such a contact's cells usually scatter", "chemical_potentials_against_the_elements_eV": {"Zn": -0.57, "Te": -0.57, "Ni": -0.4, "Si": -0.79}, "cells": [{"contact_face": "(001)", "contact_strains_percent": [1.2, -4.5], "area_angstrom2": 52.9, "formula": "Ni54Si24Te24Zn24", "electron_barrier_eV": 1.11, "hole_barrier_eV": 0.85, "interface_energy_J_per_m2": 1.45, "k_mesh": [4, 4, 1], "largest_force_eV_per_angstrom": 0.061, "relaxation_settled": true, "thickest_mixed_layer_angstrom": 0.0, "contact_atoms": 78, "contact_atoms_over_3.6_angstrom_from_the_semiconductors": 54, "structure_from_the_learned_potential": {"lattice_angstrom": [[0.0, 6.115, 0.0], [-8.647, 0.0, 0.0], [3.605, 0.998, 41.343]], "species": ["Si", "Si", "Si", "Ni", "Ni", "Ni", "Ni", "Ni", "Ni", "Si", "Si", "Si", "Ni", "Ni", "Ni", "Ni", "Ni", "Ni", "Zn", "Zn", "Te", "Te", "Te", "Te", "Zn", "Zn", "Te", "Zn", "Zn", "Te", "Te", "Te", "Zn", "Zn", "Te", "Te", "Zn", "Zn", "Te", "Te", "Zn", "Zn", "Te", "Te", "Zn", "Zn", "Te", "Te", "Zn", "Zn", "Te", "Te", "Zn", "Zn", "Te", "Zn", "Zn", "Te", "Zn", "Zn", "Te", "Te", "Te", "Te", "Zn", "Zn", "Ni", "Ni", "Ni", "Ni", "Ni", "Ni", "Si", "Si", "Si", "Ni", "Ni", "Ni", "Ni", "Ni", "Ni", "Si", "Si", "Si", "Ni", "Ni", "Ni", "Ni", "Ni", "Ni", "Si", "Si", "Si", "Ni", "Ni", "Ni", "Ni", "Ni", "Ni", "Si", "Si", "Si", "Ni", "Ni", "Ni", "Ni", "Ni", "Ni", "Si", "Si", "Si", "Ni", "Ni", "Ni", "Ni", "Ni", "Ni", "Si", "Si", "Si", "Ni", "Ni", "Ni", "Ni", "Ni", "Ni"], "cartesian_positions_angstrom": [[-0.797, 2.99, -16.114], [-6.55, 5.083, -16.098], [-3.625, 0.954, -16.056], [-8.089, 1.101, -15.773], [-5.15, 3.243, -15.753], [-2.367, 5.114, -15.719], [-7.678, 3.569, -14.88], [-1.765, 1.391, -14.881], [-4.767, 5.592, -14.802], [-6.23, 1.629, -14.604], [-0.49, 5.623, -14.396], [-3.574, 3.827, -14.09], [-6.969, 5.746, -13.831], [-1.365, 3.58, -13.848], [-4.062, 1.657, -13.769], [-2.602, 5.763, -13.353], [-5.745, 3.51, -13.322], [-8.368, 1.66, -13.319], [-8.03, 4.093, -12.408], [-4.853, 5.601, -12.289], [-1.975, 1.733, -12.084], [-6.431, 1.664, -11.673], [-0.023, 4.635, -9.82], [-4.345, 4.641, -9.782], [-2.184, 3.127, -9.71], [-6.521, 3.19, -9.431], [-2.164, 1.548, -7.602], [-4.287, 6.101, -7.573], [-0.016, 6.13, -7.564], [-6.473, 1.477, -7.495], [-4.324, 4.586, -5.405], [0.0, 4.586, -5.405], [-2.162, 3.057, -5.405], [-6.486, 3.057, -5.405], [-2.162, 1.529, -3.243], [-6.486, 1.529, -3.243], [0.0, 0.0, -3.243], [-4.324, 0.0, -3.243], [0.0, 4.586, -1.081], [-4.324, 4.586, -1.081], [-6.486, 3.057, -1.081], [-2.162, 3.057, -1.081], [-6.486, 1.529, 1.081], [-2.162, 1.529, 1.081], [-4.324, 0.0, 1.081], [0.0, 0.0, 1.081], [-4.324, 4.586, 3.243], [0.0, 4.586, 3.243], [-2.162, 3.057, 3.243], [-6.486, 3.057, 3.243], [-2.162, 1.529, 5.405], [-6.486, 1.529, 5.405], [0.0, 0.0, 5.405], [-4.324, 0.0, 5.405], [-4.311, 4.529, 7.493], [-6.502, 3.069, 7.566], [-2.126, 3.04, 7.575], [-0.002, 4.6, 7.597], [-4.357, 0.13, 9.427], [-0.019, 0.058, 9.71], [-2.181, 1.573, 9.78], [-6.51, 1.567, 9.815], [-4.266, 4.712, 11.667], [-8.455, 4.776, 12.075], [-2.695, 2.531, 12.289], [-5.869, 1.031, 12.407], [-6.201, 4.707, 13.318], [-3.584, 0.443, 13.321], [-0.443, 2.691, 13.351], [-1.905, 4.698, 13.762], [-7.851, 0.509, 13.846], [-4.806, 2.674, 13.835], [-1.413, 0.754, 14.089], [-6.976, 2.553, 14.393], [-4.069, 4.673, 14.604], [-2.606, 2.521, 14.806], [-8.253, 4.435, 14.877], [-5.517, 0.498, 14.88], [-0.205, 2.043, 15.716], [-2.987, 0.17, 15.753], [-5.929, 4.144, 15.772], [-1.465, 3.999, 16.054], [-4.388, 2.009, 16.101], [-7.283, 6.033, 16.11], [-6.568, 1.972, 16.817], [-3.639, 4.053, 16.843], [-0.785, 6.031, 16.841], [-5.092, 6.059, 17.345], [-2.221, 2.001, 17.337], [-7.989, 3.988, 17.361], [-0.046, 1.931, 18.062], [-5.81, 4.001, 18.087], [-2.92, 6.061, 18.09], [-7.349, 0.054, 18.426], [-4.472, 2.114, 18.421], [-1.596, 4.157, 18.407], [-6.844, 2.389, 19.339], [-3.956, 4.448, 19.348], [-1.067, 0.352, 19.358], [-5.494, 0.502, 19.67], [-2.615, 2.552, 19.66], [-8.385, 4.568, 19.661], [-0.452, 2.524, 20.404], [-6.216, 4.569, 20.403], [-3.327, 0.505, 20.414], [-7.657, 0.485, 20.943], [-4.778, 2.535, 20.936], [-1.886, 4.577, 20.932], [-6.946, 2.53, 21.671], [-4.052, 4.583, 21.677], [-1.173, 0.51, 21.687], [-5.402, 0.356, 22.004], [-2.516, 2.409, 21.993], [-8.275, 4.423, 21.985], [-0.152, 2.115, 22.934], [-5.908, 4.127, 22.913], [-3.029, 0.077, 22.927], [-7.251, 6.004, 23.278], [-4.368, 1.966, 23.253], [-1.479, 4.02, 23.253], [-6.545, 1.946, 23.976], [-3.649, 4.02, 23.998], [-0.777, 6.075, 24.007], [-5.125, 6.043, 24.523], [-2.195, 2.011, 24.498], [-7.99, 3.986, 24.501]]}, "structure_relaxed_in_r2scan": {"lattice_angstrom": [[0.0, 6.115, 0.0], [-8.647, 0.0, 0.0], [3.62, 0.997, 41.352]], "species": ["Si", "Si", "Si", "Ni", "Ni", "Ni", "Ni", "Ni", "Ni", "Si", "Si", "Si", "Ni", "Ni", "Ni", "Ni", "Ni", "Ni", "Zn", "Zn", "Te", "Te", "Te", "Te", "Zn", "Zn", "Te", "Zn", "Zn", "Te", "Te", "Te", "Zn", "Zn", "Te", "Te", "Zn", "Zn", "Te", "Te", "Zn", "Zn", "Te", "Te", "Zn", "Zn", "Te", "Te", "Zn", "Zn", "Te", "Te", "Zn", "Zn", "Te", "Zn", "Zn", "Te", "Zn", "Zn", "Te", "Te", "Te", "Te", "Zn", "Zn", "Ni", "Ni", "Ni", "Ni", "Ni", "Ni", "Si", "Si", "Si", "Ni", "Ni", "Ni", "Ni", "Ni", "Ni", "Si", "Si", "Si", "Ni", "Ni", "Ni", "Ni", "Ni", "Ni", "Si", "Si", "Si", "Ni", "Ni", "Ni", "Ni", "Ni", "Ni", "Si", "Si", "Si", "Ni", "Ni", "Ni", "Ni", "Ni", "Ni", "Si", "Si", "Si", "Ni", "Ni", "Ni", "Ni", "Ni", "Ni", "Si", "Si", "Si", "Ni", "Ni", "Ni", "Ni", "Ni", "Ni"], "cartesian_positions_angstrom": [[-0.765, 2.945, -16.146], [-6.508, 4.994, -16.143], [-3.594, 0.911, -16.092], [-8.072, 1.082, -15.749], [-5.126, 3.2, -15.736], [-2.362, 5.098, -15.717], [-7.649, 3.505, -14.913], [-1.759, 1.384, -14.908], [-4.775, 5.608, -14.798], [-6.228, 1.611, -14.552], [-0.529, 5.635, -14.376], [-3.574, 3.844, -14.081], [-7.001, 5.682, -13.928], [-1.353, 3.566, -13.881], [-4.023, 1.68, -13.836], [-2.627, 5.755, -13.337], [-5.738, 3.5, -13.31], [-8.301, 1.65, -13.275], [-8.034, 4.099, -12.431], [-4.931, 5.654, -12.298], [-1.942, 1.738, -12.118], [-6.412, 1.708, -11.574], [-0.03, 4.668, -9.825], [-4.358, 4.664, -9.772], [-2.19, 3.164, -9.729], [-6.542, 3.22, -9.402], [-2.165, 1.562, -7.604], [-4.284, 6.11, -7.578], [-0.021, 6.144, -7.572], [-6.474, 1.484, -7.474], [-4.324, 4.586, -5.405], [0.0, 4.586, -5.405], [-2.162, 3.057, -5.405], [-6.486, 3.057, -5.405], [-2.162, 1.529, -3.243], [-6.486, 1.529, -3.243], [0.0, 0.0, -3.243], [-4.324, 0.0, -3.243], [0.0, 4.586, -1.081], [-4.324, 4.586, -1.081], [-6.486, 3.057, -1.081], [-2.162, 3.057, -1.081], [-6.486, 1.529, 1.081], [-2.162, 1.529, 1.081], [-4.324, 0.0, 1.081], [0.0, 0.0, 1.081], [-4.324, 4.586, 3.243], [0.0, 4.586, 3.243], [-2.162, 3.057, 3.243], [-6.486, 3.057, 3.243], [-2.162, 1.529, 5.405], [-6.486, 1.529, 5.405], [0.0, 0.0, 5.405], [-4.324, 0.0, 5.405], [-4.311, 4.539, 7.474], [-6.505, 3.083, 7.573], [-2.122, 3.049, 7.581], [-0.002, 4.616, 7.604], [-4.378, 0.156, 9.406], [-0.024, 0.098, 9.731], [-2.193, 1.599, 9.773], [-6.513, 1.604, 9.824], [-4.25, 4.752, 11.575], [-8.424, 4.778, 12.114], [-2.764, 2.585, 12.3], [-5.869, 1.023, 12.431], [-6.137, 4.684, 13.277], [-3.567, 0.424, 13.31], [-0.459, 2.678, 13.335], [-1.855, 4.721, 13.833], [-7.83, 0.489, 13.881], [-4.833, 2.608, 13.924], [-1.402, 0.767, 14.087], [-7.007, 2.557, 14.381], [-4.059, 4.649, 14.551], [-2.606, 2.533, 14.798], [-8.239, 4.421, 14.904], [-5.478, 0.427, 14.912], [-0.192, 2.02, 15.717], [-2.958, 0.125, 15.735], [-5.903, 4.12, 15.748], [-1.424, 3.949, 16.091], [-4.34, 1.918, 16.14], [-7.242, 5.983, 16.143], [-6.544, 1.95, 16.792], [-3.621, 4.007, 16.81], [-0.754, 5.992, 16.826], [-5.081, 6.023, 17.428], [-2.198, 1.975, 17.38], [-7.98, 3.97, 17.449], [-0.004, 1.876, 18.016], [-5.768, 3.931, 18.031], [-2.881, 5.999, 18.036], [-7.343, 0.047, 18.46], [-4.459, 2.089, 18.446], [-1.595, 4.137, 18.44], [-6.877, 2.432, 19.335], [-3.983, 4.471, 19.329], [-1.102, 0.398, 19.342], [-5.565, 0.591, 19.728], [-2.676, 2.621, 19.711], [-8.451, 4.655, 19.714], [-0.495, 2.579, 20.347], [-6.25, 4.618, 20.342], [-3.367, 0.54, 20.349], [-7.694, 0.541, 21.007], [-4.808, 2.578, 21.002], [-1.93, 4.619, 21.005], [-7.009, 2.619, 21.632], [-4.123, 4.664, 21.625], [-1.231, 0.582, 21.642], [-5.43, 0.391, 22.023], [-2.541, 2.433, 22.018], [-8.306, 4.474, 22.007], [-0.15, 2.096, 22.91], [-5.898, 4.12, 22.891], [-3.016, 0.05, 22.903], [-7.206, 5.949, 23.336], [-4.322, 1.896, 23.32], [-1.436, 3.955, 23.317], [-6.533, 1.926, 23.898], [-3.635, 3.986, 23.926], [-0.753, 6.048, 23.969], [-5.096, 6.025, 24.562], [-2.173, 1.967, 24.542], [-7.952, 3.954, 24.519]]}}, {"contact_face": "(100)", "contact_strains_percent": [6.9, -4.5], "area_angstrom2": 79.3, "formula": "Ni72Si36Te36Zn36", "electron_barrier_eV": 0.99, "hole_barrier_eV": 0.96, "interface_energy_J_per_m2": 1.6, "rough_electron_barriers_at_the_semiconductors_upper_and_lower_faces_from_the_field_in_its_middle_eV": [0.92, 1.07], "k_mesh": [4, 4, 1], "largest_force_eV_per_angstrom": 0.066, "relaxation_settled": true, "thickest_mixed_layer_angstrom": 0.0, "contact_atoms": 108, "contact_atoms_over_3.6_angstrom_from_the_semiconductors": 75, "structure_from_the_learned_potential": {"lattice_angstrom": [[4.324, 6.115, 0.0], [-8.647, 6.115, 0.0], [-2.571, -0.324, 40.825]], "species": ["Si", "Si", "Si", "Ni", "Ni", "Ni", "Ni", "Ni", "Ni", "Ni", "Ni", "Ni", "Ni", "Ni", "Si", "Ni", "Si", "Si", "Si", "Si", "Ni", "Si", "Ni", "Ni", "Ni", "Ni", "Ni", "Zn", "Zn", "Zn", "Te", "Te", "Te", "Te", "Te", "Zn", "Te", "Zn", "Zn", "Zn", "Te", "Zn", "Te", "Zn", "Te", "Te", "Te", "Te", "Zn", "Zn", "Zn", "Te", "Te", "Te", "Zn", "Zn", "Zn", "Te", "Te", "Te", "Zn", "Zn", "Zn", "Te", "Te", "Te", "Zn", "Zn", "Zn", "Te", "Te", "Te", "Zn", "Zn", "Zn", "Te", "Te", "Te", "Zn", "Zn", "Zn", "Te", "Zn", "Te", "Te", "Zn", "Zn", "Zn", "Te", "Zn", "Zn", "Te", "Te", "Te", "Te", "Te", "Zn", "Zn", "Zn", "Ni", "Ni", "Ni", "Ni", "Ni", "Ni", "Si", "Si", "Si", "Si", "Si", "Ni", "Si", "Ni", "Ni", "Ni", "Ni", "Ni", "Ni", "Ni", "Ni", "Ni", "Ni", "Ni", "Si", "Si", "Si", "Si", "Si", "Si", "Ni", "Ni", "Ni", "Ni", "Ni", "Ni", "Ni", "Ni", "Ni", "Ni", "Ni", "Ni", "Si", "Si", "Si", "Si", "Si", "Si", "Ni", "Ni", "Ni", "Ni", "Ni", "Ni", "Ni", "Ni", "Ni", "Ni", "Ni", "Ni", "Si", "Si", "Si", "Si", "Si", "Si", "Ni", "Ni", "Ni", "Ni", "Ni", "Ni", "Ni", "Ni", "Ni", "Ni", "Ni", "Ni", "Si", "Si", "Si"], "cartesian_positions_angstrom": [[-4.743, 7.13, -16.483], [-1.979, 5.082, -16.423], [1.003, 2.976, -16.407], [-0.48, 0.974, -16.364], [-3.341, 3.05, -16.366], [-6.178, 5.147, -16.328], [-3.32, 9.207, -15.923], [-0.561, 7.044, -15.79], [2.372, 4.926, -15.7], [-0.943, 3.349, -15.322], [-6.576, 7.416, -15.194], [-3.953, 5.48, -15.059], [-0.999, 9.364, -14.795], [1.891, 7.354, -14.694], [-2.553, 7.433, -14.654], [-3.917, 11.488, -14.672], [0.487, 5.407, -14.579], [-5.196, 9.383, -14.518], [-0.136, 1.403, -14.137], [-3.172, 3.37, -14.069], [-1.727, 5.329, -14.04], [-6.042, 5.292, -13.985], [1.19, 3.319, -13.905], [-4.706, 7.28, -13.461], [-3.118, 9.443, -13.492], [-0.213, 7.396, -13.3], [-1.279, 2.972, -12.953], [-3.573, 5.343, -12.349], [-3.84, 11.595, -12.238], [-0.168, 5.096, -12.156], [-6.666, 7.934, -11.924], [-2.296, 7.824, -11.787], [1.874, 7.264, -11.742], [-4.314, 4.605, -9.864], [-4.327, 10.789, -9.735], [-2.276, 2.937, -9.744], [-0.086, 4.462, -9.639], [-6.452, 9.227, -9.647], [-2.179, 9.296, -9.567], [-4.298, 6.092, -7.604], [-6.451, 7.632, -7.565], [-0.018, 6.115, -7.541], [-2.159, 7.642, -7.549], [0.005, 0.046, -7.53], [2.133, 7.616, -7.538], [-4.324, 4.586, -5.405], [-4.324, 10.701, -5.405], [0.0, 4.586, -5.405], [-2.162, 9.172, -5.405], [-6.486, 9.172, -5.405], [-2.162, 3.057, -5.405], [-2.162, 7.643, -3.243], [-6.486, 7.643, -3.243], [-2.162, 1.529, -3.243], [-4.324, 6.115, -3.243], [-8.647, 6.115, -3.243], [0.0, 6.115, -3.243], [-4.324, 4.586, -1.081], [-4.324, 10.701, -1.081], [0.0, 4.586, -1.081], [-2.162, 9.172, -1.081], [-6.486, 9.172, -1.081], [-2.162, 3.057, -1.081], [-2.162, 7.643, 1.081], [-6.486, 7.643, 1.081], [-2.162, 1.529, 1.081], [-4.324, 6.115, 1.081], [-8.647, 6.115, 1.081], [0.0, 6.115, 1.081], [-4.324, 4.586, 3.243], [-4.324, 10.701, 3.243], [0.0, 4.586, 3.243], [-2.162, 9.172, 3.243], [-6.486, 9.172, 3.243], [-2.162, 3.057, 3.243], [-2.162, 7.643, 5.405], [-6.486, 7.643, 5.405], [-2.162, 1.529, 5.405], [-4.324, 6.115, 5.405], [-8.647, 6.115, 5.405], [0.0, 6.115, 5.405], [-0.011, 4.532, 7.521], [-2.192, 3.072, 7.525], [-4.294, 10.673, 7.54], [-4.336, 4.598, 7.581], [-6.465, 9.159, 7.587], [-2.144, 9.148, 7.592], [0.046, 0.1, 9.557], [2.095, 7.557, 9.6], [-4.359, 6.223, 9.626], [-0.043, 6.028, 9.648], [-2.142, 7.64, 9.835], [-6.481, 7.743, 9.863], [-0.316, 4.473, 11.818], [-4.527, 10.982, 11.818], [-4.526, 4.87, 12.0], [-1.873, 2.297, 12.027], [-1.741, 8.56, 12.294], [-5.994, 8.619, 12.452], [-2.526, 10.688, 13.339], [-3.822, 2.762, 13.494], [3.337, 6.614, 13.48], [-2.246, 4.926, 13.51], [0.508, 2.823, 13.762], [-5.152, 6.672, 13.902], [-0.858, 6.799, 14.011], [1.885, 4.749, 14.102], [-3.782, 8.678, 14.101], [-7.445, 6.746, 14.337], [-1.715, 2.69, 14.532], [1.261, 6.828, 14.821], [-4.321, 4.715, 14.806], [-1.594, 8.85, 14.827], [-4.471, 10.848, 14.845], [-5.999, 8.747, 15.048], [-0.367, 4.691, 15.204], [-2.983, 6.656, 15.195], [-6.386, 5.147, 15.766], [-0.635, 1.028, 15.828], [-3.559, 2.931, 15.959], [-0.73, 7.002, 16.373], [2.179, 5.012, 16.369], [-3.563, 9.079, 16.376], [-4.979, 7.08, 16.365], [0.754, 3.014, 16.357], [-2.141, 5.014, 16.56], [-1.385, 9.106, 17.109], [-4.251, 11.195, 17.066], [1.479, 7.067, 17.128], [-4.32, 4.985, 17.221], [-7.18, 7.059, 17.152], [-1.417, 2.952, 17.204], [-2.834, 7.093, 17.681], [-5.714, 9.123, 17.592], [0.072, 5.05, 17.684], [-6.67, 4.718, 18.266], [-0.893, 0.645, 18.286], [-3.787, 2.676, 18.35], [-5.173, 6.827, 18.734], [0.596, 2.756, 18.735], [-2.305, 4.767, 18.839], [-3.78, 8.834, 18.858], [2.02, 4.733, 18.867], [-0.885, 6.777, 18.892], [-4.497, 4.76, 19.552], [-7.357, 6.794, 19.481], [-1.58, 2.697, 19.53], [-1.592, 8.862, 19.633], [-4.447, 10.91, 19.634], [1.314, 6.804, 19.631], [-3.065, 6.75, 20.129], [-5.948, 8.797, 20.063], [-0.183, 4.707, 20.139], [-6.432, 5.071, 20.729], [-0.638, 0.99, 20.726], [-3.508, 3.057, 20.738], [-3.582, 9.076, 21.192], [2.184, 5.007, 21.198], [-0.684, 7.054, 21.217], [-4.999, 7.086, 21.285], [0.781, 3.009, 21.32], [-2.091, 5.064, 21.377], [-1.394, 9.136, 21.953], [-4.273, 11.149, 21.972], [1.508, 7.084, 21.945], [-4.3, 5.027, 22.073], [-7.18, 7.043, 22.036], [-1.397, 2.972, 22.082], [-2.783, 7.126, 22.579], [-5.699, 9.156, 22.49], [0.084, 5.094, 22.604], [-6.635, 4.752, 23.2], [-0.906, 0.649, 23.165], [-3.799, 2.647, 23.129], [-5.163, 6.87, 23.607], [0.608, 2.737, 23.653], [-2.321, 4.741, 23.698], [-3.76, 8.857, 23.725], [2.01, 4.727, 23.794], [-0.939, 6.699, 23.879]]}, "structure_relaxed_in_r2scan": {"lattice_angstrom": [[4.324, 6.115, 0.0], [-8.647, 6.115, 0.0], [-2.575, -0.33, 40.798]], "species": ["Si", "Si", "Si", "Ni", "Ni", "Ni", "Ni", "Ni", "Ni", "Ni", "Ni", "Ni", "Ni", "Ni", "Si", "Ni", "Si", "Si", "Si", "Si", "Ni", "Si", "Ni", "Ni", "Ni", "Ni", "Ni", "Zn", "Zn", "Zn", "Te", "Te", "Te", "Te", "Te", "Zn", "Te", "Zn", "Zn", "Zn", "Te", "Zn", "Te", "Zn", "Te", "Te", "Te", "Te", "Zn", "Zn", "Zn", "Te", "Te", "Te", "Zn", "Zn", "Zn", "Te", "Te", "Te", "Zn", "Zn", "Zn", "Te", "Te", "Te", "Zn", "Zn", "Zn", "Te", "Te", "Te", "Zn", "Zn", "Zn", "Te", "Te", "Te", "Zn", "Zn", "Zn", "Te", "Zn", "Te", "Te", "Zn", "Zn", "Zn", "Te", "Zn", "Zn", "Te", "Te", "Te", "Te", "Te", "Zn", "Zn", "Zn", "Ni", "Ni", "Ni", "Ni", "Ni", "Ni", "Si", "Si", "Si", "Si", "Si", "Ni", "Si", "Ni", "Ni", "Ni", "Ni", "Ni", "Ni", "Ni", "Ni", "Ni", "Ni", "Ni", "Si", "Si", "Si", "Si", "Si", "Si", "Ni", "Ni", "Ni", "Ni", "Ni", "Ni", "Ni", "Ni", "Ni", "Ni", "Ni", "Ni", "Si", "Si", "Si", "Si", "Si", "Si", "Ni", "Ni", "Ni", "Ni", "Ni", "Ni", "Ni", "Ni", "Ni", "Ni", "Ni", "Ni", "Si", "Si", "Si", "Si", "Si", "Si", "Ni", "Ni", "Ni", "Ni", "Ni", "Ni", "Ni", "Ni", "Ni", "Ni", "Ni", "Ni", "Si", "Si", "Si"], "cartesian_positions_angstrom": [[-4.777, 7.077, -16.531], [-2.016, 5.03, -16.467], [0.965, 2.934, -16.46], [-0.497, 0.955, -16.405], [-3.352, 3.011, -16.392], [-6.2, 5.131, -16.357], [-3.316, 9.187, -15.91], [-0.597, 7.008, -15.764], [2.36, 4.89, -15.681], [-0.942, 3.346, -15.365], [-6.579, 7.438, -15.24], [-3.941, 5.507, -15.1], [-0.981, 9.379, -14.8], [1.909, 7.377, -14.658], [-2.557, 7.436, -14.606], [-3.897, 11.499, -14.661], [0.529, 5.45, -14.514], [-5.194, 9.376, -14.476], [-0.12, 1.431, -14.195], [-3.166, 3.385, -14.097], [-1.705, 5.327, -14.087], [-6.033, 5.3, -14.016], [1.197, 3.33, -13.924], [-4.741, 7.256, -13.43], [-3.108, 9.434, -13.501], [-0.245, 7.404, -13.286], [-1.297, 2.951, -12.985], [-3.5, 5.342, -12.372], [-3.86, 11.6, -12.232], [-0.219, 5.082, -12.15], [-6.685, 7.962, -11.924], [-2.342, 7.818, -11.745], [1.892, 7.247, -11.718], [-4.31, 4.616, -9.864], [-4.32, 10.799, -9.721], [-2.298, 2.927, -9.754], [-0.102, 4.471, -9.628], [-6.459, 9.258, -9.647], [-2.175, 9.309, -9.568], [-4.295, 6.087, -7.621], [-6.447, 7.642, -7.559], [-0.016, 6.12, -7.553], [-2.158, 7.648, -7.537], [0.007, 0.053, -7.54], [2.136, 7.62, -7.524], [-4.324, 4.586, -5.405], [-4.324, 10.701, -5.405], [0.0, 4.586, -5.405], [-2.162, 9.172, -5.405], [-6.486, 9.172, -5.405], [-2.162, 3.057, -5.405], [-2.162, 7.643, -3.243], [-6.486, 7.643, -3.243], [-2.162, 1.529, -3.243], [-4.324, 6.115, -3.243], [-8.647, 6.115, -3.243], [0.0, 6.115, -3.243], [-4.324, 4.586, -1.081], [-4.324, 10.701, -1.081], [0.0, 4.586, -1.081], [-2.162, 9.172, -1.081], [-6.486, 9.172, -1.081], [-2.162, 3.057, -1.081], [-2.162, 7.643, 1.081], [-6.486, 7.643, 1.081], [-2.162, 1.529, 1.081], [-4.324, 6.115, 1.081], [-8.647, 6.115, 1.081], [0.0, 6.115, 1.081], [-4.324, 4.586, 3.243], [-4.324, 10.701, 3.243], [0.0, 4.586, 3.243], [-2.162, 9.172, 3.243], [-6.486, 9.172, 3.243], [-2.162, 3.057, 3.243], [-2.162, 7.643, 5.405], [-6.486, 7.643, 5.405], [-2.162, 1.529, 5.405], [-4.324, 6.115, 5.405], [-8.647, 6.115, 5.405], [0.0, 6.115, 5.405], [-0.015, 4.525, 7.506], [-2.193, 3.066, 7.537], [-4.297, 10.667, 7.535], [-4.33, 4.603, 7.571], [-6.471, 9.149, 7.605], [-2.139, 9.15, 7.603], [0.041, 0.083, 9.577], [2.08, 7.526, 9.563], [-4.358, 6.238, 9.622], [-0.063, 6.004, 9.66], [-2.136, 7.651, 9.839], [-6.495, 7.734, 9.862], [-0.316, 4.419, 11.788], [-4.576, 10.954, 11.832], [-4.521, 4.878, 11.993], [-1.892, 2.274, 11.988], [-1.7, 8.564, 12.293], [-6.043, 8.577, 12.495], [-2.54, 10.653, 13.317], [-3.797, 2.786, 13.505], [3.285, 6.61, 13.479], [-2.219, 4.958, 13.496], [0.509, 2.784, 13.867], [-5.155, 6.694, 13.923], [-0.877, 6.797, 14.044], [1.872, 4.741, 14.169], [-3.773, 8.677, 14.119], [-7.474, 6.696, 14.219], [-1.714, 2.7, 14.509], [1.242, 6.824, 14.809], [-4.299, 4.726, 14.784], [-1.585, 8.866, 14.809], [-4.474, 10.848, 14.821], [-5.977, 8.756, 15.122], [-0.371, 4.69, 15.257], [-2.995, 6.653, 15.237], [-6.365, 5.215, 15.735], [-0.572, 1.088, 15.799], [-3.548, 2.953, 15.947], [-0.725, 7.036, 16.405], [2.224, 5.064, 16.415], [-3.535, 9.121, 16.397], [-4.944, 7.13, 16.425], [0.801, 3.082, 16.421], [-2.103, 5.081, 16.626], [-1.357, 9.155, 17.051], [-4.194, 11.269, 16.988], [1.502, 7.116, 17.068], [-4.293, 5.028, 17.184], [-7.134, 7.121, 17.134], [-1.389, 3.0, 17.16], [-2.826, 7.13, 17.725], [-5.67, 9.171, 17.654], [0.099, 5.091, 17.725], [-6.685, 4.695, 18.215], [-0.914, 0.62, 18.238], [-3.82, 2.644, 18.312], [-5.192, 6.789, 18.772], [0.563, 2.724, 18.762], [-2.333, 4.728, 18.861], [-3.828, 8.76, 18.952], [1.962, 4.662, 18.954], [-0.932, 6.718, 18.96], [-4.538, 4.7, 19.473], [-7.396, 6.739, 19.401], [-1.63, 2.638, 19.434], [-1.624, 8.82, 19.578], [-4.48, 10.866, 19.57], [1.283, 6.763, 19.573], [-3.084, 6.701, 20.161], [-5.991, 8.748, 20.101], [-0.216, 4.665, 20.164], [-6.417, 5.096, 20.675], [-0.611, 1.032, 20.669], [-3.487, 3.084, 20.686], [-3.552, 9.108, 21.227], [2.198, 5.055, 21.228], [-0.66, 7.078, 21.24], [-4.951, 7.146, 21.363], [0.813, 3.067, 21.403], [-2.061, 5.106, 21.453], [-1.355, 9.179, 21.862], [-4.239, 11.201, 21.869], [1.543, 7.146, 21.855], [-4.285, 5.052, 22.019], [-7.158, 7.074, 21.99], [-1.382, 2.998, 22.034], [-2.759, 7.142, 22.602], [-5.678, 9.2, 22.498], [0.091, 5.108, 22.631], [-6.667, 4.708, 23.136], [-0.919, 0.61, 23.094], [-3.826, 2.62, 23.068], [-5.195, 6.825, 23.627], [0.577, 2.69, 23.676], [-2.354, 4.697, 23.718], [-3.788, 8.812, 23.744], [1.971, 4.679, 23.834], [-0.981, 6.632, 23.942]]}}], "notes_on_the_results": {"notes": ["the search could add or remove atoms at the chemical potentials given, as if from a reservoir, and the interface energy includes what that gained; had the two crystals been their only source, with pure elements left over, the same cells would give 1.70 J/m², or less if those elements reacted in turn", "the calculated gap is 0.2 to 0.4 eV narrower than the measured one"]}, "run_times": ["structure search with the learned potential PET-MAD, 2 runs (126 to 180 atoms): 805 to 1,138 s each on 16 vCPUs (AMD EPYC, Intel Xeon).", "r²SCAN relaxation in our DFT code, 2 runs (126 to 180 atoms): 110 to 361 s each on 16 vCPUs (AMD EPYC).", "r²SCAN single point in our DFT code (126 atoms): 1,053 s on 16 vCPUs (AMD EPYC).", "r²SCAN single point in our DFT code (180 atoms): 231 s on 60 vCPUs (AMD EPYC)."]}